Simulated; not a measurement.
{"formula": "Pd3Pt2", "space_group": "I4/mmm", "property": "magnetocrystalline anisotropy and orbital moments", "method": {"name": "r²SCAN with spin–orbit coupling, in the projected form, by second variation, summed by tetrahedra", "program": "dft", "known_error": "On 20 ferromagnetic metals in our tests, given their measured structures and orders, it had the measured easy direction for 16 and the anisotropy constant within a factor of two for 10, but another order can reverse its sign. r²SCAN has no unique form for spins that can tilt. On 60 random magnets with small cells, in the DFT code but with smearing, older PAW data and coarser k-meshes, the spin–orbit part in its multicollinear form, which we trust less, differed from the projected form's by a median of 21%, and had the other sign for 6. In the projected form, second variation came within 10% of self-consistent runs for 56 of the 58 of those that had both."}, "notes": ["The anisotropy field is 2K/M, the magnetic hardness is √(K/μ₀M²), and the bound on the energy product is for a coercivity as large as that field.", "With so heavy an element, second variation can be a third off a self-consistent result.", "The anisotropy is for 0 K, and includes the dipolar energy. We haven't tested the orbital moments against measurements.", "An element's sites are numbered as they come in the structure.", "The remaining notes are on the crystal's structure and ground state.", "The magnetic orders were compared without spin–orbit coupling, which is strong on Pt, and can change which is lowest."], "caution": "The crystal's structure or ground state is in some doubt; see the notes after the results.", "values": {"anisotropy_constant_MJ_per_m3": 1.01, "anisotropy_energy_meV_per_magnetic_atom": 0.095, "easy_axis": "c", "direction_is_clear_of_the_k_point_error": true, "anisotropy_field_T": 11, "magnetic_hardness_parameter": 4.83, "bound_on_the_energy_product_kJ_per_m3": 11, "spin_magnetisation_T": 0.23, "orbital_moments_μB": {"spins along c": {"Pd1": 0.003, "Pd2": 0.025, "Pt": 0.087}, "spins along a": {"Pd1": -0.021, "Pd2": 0.01, "Pt": 0.135}}}, "structure": {"cell": {"a": 2.766, "c": 19.708}, "sites": [["Pd", "2a", 0, 0, 0], ["Pd", "4e", 0, 0, 0.2001], ["Pt", "4e", 0, 0, 0.4]], "relaxed_in": "r²SCAN", "starting_structure": "a calculated one from the Alexandria database"}, "ground_state": {"method": "r²SCAN", "program": "dft", "energy_above_hull_meV_per_atom": 12, "magnetic_order": "ferromagnetic"}, "notes_on_the_results": {"notes": ["Spin–orbit coupling is added to the collinear state by second variation. In r²SCAN the spin moments within atomic spheres are Pd1 0.31, Pd2 0.32, Pt 0.31 μB. The magnetic atoms are taken to be those of Pd1, Pd2 and Pt.", "The easy axis is c. Spins at right angles to it, along a, cost 0.095 meV per magnetic atom more, so K = 1.01 MJ/m³, to within about 0.34 from the k-points and how they are summed.", "In meV per magnetic atom, the energy along a less that along c is made of +0.159 from spin–orbit coupling in second variation with smearing, −0.064 from removing the smearing and +0.000 from the dipolar fields between the atoms (without a sample's shape). Half the change in each element's spin–orbit energy is Pd −0.038, Pt −0.023. That splits what two elements cause together equally between them, and would add up to the first part if second order were exact. Here the shares add up to −0.060, which is far from it, so they are at best a rough guide to which element causes the anisotropy.", "Orbital moments are means over a site's atoms, projected on orthogonalised (Löwdin) atomic orbitals, in second variation, and positive where parallel to the atom's spin.", "The dipolar part is summed over the spin density of the run without spin–orbit coupling. It leaves out each atom's field on itself, taking an atom to be all the points that lie nearest to it.", "In its projected form, r²SCAN sees the spin density only along the direction that is being tested, so a tilt of the spins away from that direction has no exchange field.", "By the DFT code's own check, second variation's spin–orbit part may be off even in sign, through terms of higher order in the coupling or too coarse a k-mesh.", "The finest k-mesh has 18,225 points. The directions' energies are summed on it by tetrahedra, which have no smearing but converge more slowly with the k-mesh. The density, the spin and orbital moments and the elements' shares have a Gaussian smearing of 0.1 eV. The PAW data and the cutoff, of 627 eV, are the defaults of the DFT code.", "The remaining notes are on the crystal's structure and ground state.", "DFT often gives a metal weak moments that the real one lacks, so this one's may not be real.", "Spin–orbit coupling takes the ground state's largest spin moment from 0.44 to 0.26 μB."]}, "run_times": {"this_property": ["r²SCAN single point (5 atoms, 675 k-points, spin-polarised): 20 s on 4 vCPUs (Intel Xeon).", "NumPy and SciPy, dipolar sum over the spin density: 3 s on 4 vCPUs (Intel Xeon).", "r²SCAN single point with force-theorem magnetic anisotropy, continued from the converged state, 2 runs (5 atoms, 675 k-points, spin-polarised): 2.0 min (5,400-point k-mesh for the non-self-consistent bands) and 4.0 min (18,225-point k-mesh for the non-self-consistent bands) on 4 vCPUs (Intel Xeon).", "Together these used 25 vCPU-minutes."]}}